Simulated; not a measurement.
{"formula": "SrCa7Mn6Cr2O23", "space_group": "P1", "property": "effective masses", "method": {"name": "r²SCAN+U without spin–orbit coupling or phonons, as the bare bands' conductivity masses, averaged over each edge's carriers at 300 K", "program": "The DFT code and BoltzTraP2 26.3.1"}, "notes": ["A carrier's mass is the harmonic mean over directions.", "The distance to the next band is the least at one k-point, among the states within 0.1 eV of the edge.", "A density-of-states mass is that of one band with both spins which would hold as many carriers.", "The moments are held in their order, which a real crystal may have lost at 300 K. Another order, even of nearly the same energy, can halve or double a heavy mass.", "Values are capped at 50 mₑ. A heavier mass is only rough, and the interpolation's noise can make it far too light.", "These masses can depend strongly on the U, and with the same U two codes differed by a quarter in one of our tests. Real carriers in such a crystal may hop as small polarons, which are left out.", "Coordinates of k are in the reciprocal axes of the conventional cell.", "The remaining notes are on the crystal's structure and ground state.", "In our tests on oxides, the gap in r²SCAN with a U missed measured ones by 0.5 eV on average, and was about as often too wide as too narrow.", "r²SCAN+U can choose the wrong magnetic order, or give one to a crystal that really has none."], "caution": "Some of these results are doubtful; see the notes after them.", "structure": {"cell": {"a": 7.474, "b": 7.551, "c": 7.553, "alpha": 89.95, "beta": 89.77, "gamma": 89.73}, "sites": [["Sr", "1a", -0.0042, 0.0003, 0.0024], ["Ca", "1a", 0.0182, 0.5171, 0.9897], ["Ca", "1a", 0.4489, 0.4862, 0.4954], ["Ca", "1a", 0.4743, 0.9628, 0.4963], ["Ca", "1a", 0.4858, 0.9941, 0.9985], ["Ca", "1a", 0.507, 0.505, 0.9965], ["Ca", "1a", 0.9859, 0.4777, 0.5027], ["Ca", "1a", 0.9873, 0.9737, 0.5042], ["Mn", "1a", 0.2416, 0.737, 0.2476], ["Mn", "1a", 0.243, 0.2383, 0.7514], ["Mn", "1a", 0.2431, 0.7395, 0.7471], ["Mn", "1a", 0.7375, 0.2437, 0.7411], ["Mn", "1a", 0.7408, 0.7369, 0.745], ["Mn", "1a", 0.7426, 0.733, 0.2423], ["Cr", "1a", 0.2389, 0.2388, 0.2505], ["Cr", "1a", 0.7302, 0.2489, 0.2718], ["O", "1a", 0.1958, 0.2647, -0.0057], ["O", "1a", 0.2068, 0.4948, 0.2811], ["O", "1a", 0.2107, 0.4899, 0.7162], ["O", "1a", 0.2186, 0.7716, 0.4988], ["O", "1a", 0.273, 0.7086, 0.9957], ["O", "1a", 0.2753, 0.9867, 0.7754], ["O", "1a", 0.2737, 0.9818, 0.2234], ["O", "1a", 0.2894, 0.2139, 0.508], ["O", "1a", 0.4929, 0.2776, 0.2075], ["O", "1a", 0.4929, 0.7048, 0.7092], ["O", "1a", 0.494, 0.2668, 0.8038], ["O", "1a", 0.4932, 0.7044, 0.2787], ["O", "1a", 0.7031, 0.7642, 0.9888], ["O", "1a", 0.6991, 0.305, 0.4874], ["O", "1a", 0.7094, 0.9925, 0.7182], ["O", "1a", 0.7106, 0.0203, 0.228], ["O", "1a", 0.7788, 0.4905, 0.7803], ["O", "1a", 0.777, 0.45, 0.163], ["O", "1a", 0.7804, 0.7207, 0.4935], ["O", "1a", 0.9905, 0.2085, 0.7134], ["O", "1a", 0.9936, 0.7689, 0.7747], ["O", "1a", 0.9929, 0.7614, 0.2167], ["O", "1a", 0.9807, 0.2081, 0.2991]], "relaxed_in": "r²SCAN+U (U = 1.7 eV on Mn and 1 eV on Cr)", "starting_structure": "a calculated one from the Alexandria database"}, "values": {"electron_mass_mₑ": 1.4, "electron_masses_by_direction_mₑ": {"along a": 0.71, "along c": 1.7, "along b": 8.1}, "electron_density_of_states_mass_mₑ": 2.1, "effective_density_of_conduction_states_at_300_K_per_cm3": 7.5e+19, "conduction_bottom_at": "zone-boundary point k = (0, 0.5, 0)", "distance_to_the_next_conduction_band_of_its_spin_eV": 0.04, "distance_to_the_conduction_bottom_of_the_other_spin_eV": 0.09, "hole_mass_mₑ": 10, "hole_masses_by_direction_mₑ": {"at 2° from a": 4.0, "at 2° from the normal to the ac plane": 28, "at 2° from c": "over 50"}, "hole_density_of_states_mass_mₑ": 8.6, "effective_density_of_valence_states_at_300_K_per_cm3": 6.4e+20, "valence_top_at": "near k = (−0.17, 0.07, 0.3)", "distance_to_the_next_valence_band_of_its_spin_eV": 0.01, "distance_to_the_valence_top_of_the_other_spin_eV": 0.99}, "ground_state": {"method": "r²SCAN+U", "program": "dft", "energy_above_hull_meV_per_atom": 55, "magnetic_order": "ferrimagnetic", "kind_of_order_is_decided_in_this_method": false}, "notes_on_the_results": {"notes": ["Holes, whose edge lies at a point near k = (−0.17, 0.07, 0.3): 4.02 mₑ at 2° from a, 28.3 at 2° from the normal to the ac plane and over 140 at 2° from c, with a harmonic mean of 10.3. Their density-of-states mass, that of one band with both spins which would hold as many carriers as all their valleys do, is 8.62 mₑ. At the edge's own wavevector, the next band of its spin lies 0.08 eV lower. Among the states within 0.1 eV of the edge, that vertical distance falls to about 0.01 eV. The other spin's edge lies about 0.99 eV lower.", "HSE06 puts the conduction bottom at Γ, so the electrons' masses may differ from these.", "HSE06 puts the valence top at zone-boundary point k = (0.5, 0, 0), so the holes' masses may differ from these.", "The gap of these bands, 0.46 eV, is well under HSE06's, 1.66, but HSE06 can overstate the gaps of such compounds, so either may be the nearer.", "The real crystal may be a metal, without these band edges.", "A check of the slopes at some points suggests that the interpolation makes the holes about 7% too light.", "The remaining notes are on the crystal's structure and ground state.", "The magnetic order is undecided, since the lowest states are too close to rank with confidence."], "on_the_method": {"known_error": "We have no test on magnets or on bands as narrow as its holes', whose masses depend strongly on the functional and the U, and whose real carriers often hop as small polarons."}}, "run_times": {"this_property": ["r²SCAN+U single point with band energies, 8 runs (39 atoms, 224 k-points, spin-polarised): from 3.3 min (bands at 1 k-point) to 9.2 min (bands at 310 k-points) on 16 vCPUs (AMD EPYC), summing to 52 min.", "BoltzTraP2, band interpolation and Boltzmann transport (39 atoms, 10 bands, 603 irreducible k-points): 6 s on 4 vCPUs (Intel Xeon).", "Together these used 14 vCPU-hours."]}}